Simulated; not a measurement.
{"formula": "Cs2AgSnCl6", "space_group": "I4/mmm", "property": "orbital make-up of the electronic states", "method": {"name": "r²SCAN+rVV10, with Löwdin's projections of the states", "program": "our DFT code", "known_error": "In our tests on 61 crystals, our DFT code and VASP agreed within 0.05 eV on a centre and 1 point on a share nine times in ten, but another choice of orbitals often changes a share by 10 to 60% of itself, and typically moves a centre by 0.1 eV, or by 0.3 for an early metal's d and 0.7 for a metal's p."}, "notes": ["Our DFT code projects the states on free atoms' orbitals, made orthogonal by Löwdin's method, and our own script averages over energy, so counts and shares are approximate.", "A shell's centre is the mean energy of the middle 80% of its filled states, over all its element's atoms, and its marks are the means around their 10% and 90% points. Its count includes its share of the bonds, so a formally empty shell has one too.", "Energies are from the Fermi level, and states are counted down to −12 eV, or −17 for Cs 5p, Sn 5s, Sn 5p and Cl 3p. A shell may have gaps between its marks, so its centre is a mean and needn't be a level. Weight in a distant band can pull a mark far out, and the centre too.", "Densities of states are of both spins, and are converged to about 5%, except beside narrow peaks and in dips. Those at the Fermi level are averaged over about 0.1 eV, so beside a steep edge they take in its tail.", "The empty d shell of Cs isn't projected on, though those of Ca, Sr and Ba are. So the other atoms' figures take in part of that weight, and can read up to about a fifth higher than they would beside one of those three.", "The rest of the states lies in shells that aren't named, such as most elements' outer s, or in no orbital, as between the atoms. Most metals' empty p shells aren't projected on, so their neighbours' counts and shares take in part of that weight.", "These states are calculated without spin–orbit coupling, which would split Cs 5p and Sn 5p."], "caution": "The crystal's structure or ground state is in some doubt; see the notes after the results.", "values": {"filled_shells": {"Cs 5p": {"electrons_per_atom": 6.0, "centre_eV": -8.33, "lower_mark_eV": -8.4, "upper_mark_eV": -8.1}, "Ag 4d": {"electrons_per_atom": 9.8, "centre_eV": -3.55, "lower_mark_eV": -5.1, "upper_mark_eV": -2.1}, "Sn 5s": {"electrons_per_atom": 1.6, "centre_eV": -6.33, "lower_mark_eV": -12.2, "upper_mark_eV": -0.4}, "Sn 5p": {"electrons_per_atom": 1.6, "centre_eV": null, "lower_mark_eV": null, "upper_mark_eV": -3.1}, "Cl 3p": {"electrons_per_atom": 5.6, "centre_eV": -3.73, "lower_mark_eV": -5.8, "upper_mark_eV": -2.6}}, "states_at_the_fermi_level_per_eV_per_atom": 0.13, "mean_states_per_eV_per_atom_in_ranges_from_the_fermi_level": {"−1.5 to 0 eV": 0.066, "−0.3 to 0 eV": 0.13, "0 to 0.3 eV": 0.14, "0 to 1.5 eV": 0.067}, "shares_at_the_fermi_level_percent": {"Cl 3p": 49, "Sn 5s": 34, "Ag 4d": 7, "Sn 5p": 2, "the rest": 8}, "states_at_the_fermi_level_per_eV_per_atom_of_its_element": {"Ag 4d": 0.095, "Sn 5s": 0.45, "Sn 5p": 0.02, "Cl 3p": 0.11}}, "structure": {"cell": {"a": 7.438, "c": 10.486}, "sites": [["Cs", "4d", 0, 0.5, 0.25], ["Ag", "2a", 0, 0, 0], ["Sn", "2b", 0, 0, 0.5], ["Cl", "4e", 0, 0, 0.2508], ["Cl", "8h", 0.2516, 0.2516, 0]], "relaxed_in": "r²SCAN+rVV10", "starting_structure": "a calculated one from the Open Quantum Materials Database"}, "ground_state": {"method": "r²SCAN+rVV10", "program": "our DFT code", "energy_above_hull_meV_per_atom": 54, "magnetic_order": "none"}, "notes_on_the_results": {"notes": ["Part of Sn 5p lies far down, among the s bands, which pull its lower mark down to −16.1 eV, and can pull its centre too, which comes out at −7.85 eV, so neither is given as a value.", "Within 1.5 eV of the Fermi level the density of states, per eV and atom and averaged over about 0.1 eV, is highest (0.16) at +0.50 eV. It stays above half of that from −0.47 to +0.68 eV. Within 1.5 eV of the Fermi level it is lowest (0.000) at the upper end of that range.", "The remaining notes are on the crystal's structure and ground state.", "The crystal's structure is within 0.1 Å of space group Fm-3m.", "The crystal's relaxation began in space group I4/m with 10 atoms in the primitive cell, and ended within 0.03 Å of the higher symmetry of space group I4/mmm.", "In our runs, under 1% of the halogen-rich crystals that began from a measured structure were metals without moments. So the real crystal may distort, split its valences or take moments, and have a gap, though HSE06 seldom opened one in such a metal's own structure."]}, "run_times": {"this_property": ["Our DFT code, r²SCAN+rVV10 single point with density of states (10 atoms, 7×7×7 k-mesh, 13×13×13 k-mesh for the density of states): 56 s on 16 vCPUs (Intel Xeon)."]}}